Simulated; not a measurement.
{"formula": "Ca2AgCuF8", "space_group": "P-1", "property": "effective masses", "method": {"name": "r²SCAN without spin–orbit coupling or phonons, as the bare bands' conductivity masses, averaged over each edge's carriers at 300 K", "program": "The DFT code and BoltzTraP2 26.3.1", "known_error": "We have no test on magnets or on bands as narrow as its electrons' and holes', whose masses depend strongly on the functional, and whose real carriers often hop as small polarons."}, "notes": ["A carrier's mass is the harmonic mean over directions.", "The distance to the next band is the least at one k-point, among the states within 0.1 eV of the edge.", "A density-of-states mass is that of one band with both spins which would hold as many carriers.", "The moments are held in their order, which a real crystal may have lost at 300 K. Another order, even of nearly the same energy, can halve or double a heavy mass.", "Values are capped at 50 mₑ. A heavier mass is only rough, and the interpolation's noise can make it far too light.", "Coordinates of k are in the reciprocal axes of the conventional cell.", "The remaining notes are on the crystal's structure and ground state.", "r²SCAN can choose the wrong magnetic order, or give one to a crystal that really has none."], "caution": "Some of these results are doubtful; see the notes after them.", "structure": {"cell": {"a": 3.907, "b": 5.327, "c": 7.8, "alpha": 82.27, "beta": 88.85, "gamma": 82.08}, "sites": [["Ag", "1a", 0, 0, 0], ["Ca", "2i", 0.4966, 0.4894, 0.2556], ["Cu", "1b", 0, 0, 0.5], ["F", "2i", 0.0534, 0.2706, 0.7796], ["F", "2i", 0.0581, 0.2232, 0.2948], ["F", "2i", 0.4041, 0.7608, 0.4714], ["F", "2i", 0.449, 0.7467, 0.9739]], "relaxed_in": "r²SCAN", "starting_structure": "a calculated one from the Alexandria database"}, "values": {"electron_mass_mₑ": 18, "electron_masses_by_direction_mₑ": {"along [1−10]": 6.5, "at 18° from [110]": "over 50", "at 6° from c": "over 50"}, "electron_density_of_states_mass_mₑ": 14, "effective_density_of_conduction_states_at_300_K_per_cm3": 1.3e+21, "conduction_bottom_at": "zone-boundary point k = (0.5, 0.5, 0.5)", "distance_to_the_next_conduction_band_of_its_spin_eV": 3.76, "distance_to_the_conduction_bottom_of_the_other_spin_eV": 1.08, "hole_mass_mₑ": 22, "hole_masses_by_direction_mₑ": {"at 12° from a": 15, "at 14° from c": 18, "at 4° from the normal to the ac plane": "over 50"}, "hole_density_of_states_mass_mₑ": 10, "effective_density_of_valence_states_at_300_K_per_cm3": 8.2e+20, "valence_top_at": "Γ", "distance_to_the_next_valence_band_of_its_spin_eV": 0.05, "distance_to_the_valence_top_of_the_other_spin_eV": 0.22}, "ground_state": {"method": "r²SCAN", "program": "dft", "energy_above_hull_meV_per_atom": 37, "magnetic_order": "ferrimagnetic"}, "notes_on_the_results": {"notes": ["Electrons, whose edge lies at the zone-boundary point k = (0.5, 0.5, 0.5): 6.53 mₑ along [1−10], 86 at 18° from [110] and 400 at 6° from c, with a harmonic mean of 17.9. Their density-of-states mass, that of one band with both spins which would hold as many carriers as all their valleys do, is 13.6 mₑ. At the edge's own wavevector, the next band of its spin lies 6.59 eV higher. Among the states within 0.1 eV of the edge, that vertical distance falls to about 3.76 eV. The other spin's edge lies about 1.08 eV higher.", "Holes, whose edge lies at Γ: 14.8 mₑ at 12° from a, 17.9 at 14° from c and 64 at 4° from the normal to the ac plane, with a harmonic mean of 21.5. Their density-of-states mass, that of one band with both spins which would hold as many carriers as all their valleys do, is 10.2 mₑ. At the edge's own wavevector, the next band of its spin lies 0.22 eV lower. Among the states within 0.1 eV of the edge, that vertical distance falls to about 0.05 eV. The other spin's edge lies about 0.22 eV lower.", "HSE06 puts the valence top at zone-boundary point k = (0.5, 0, 0.5), so the holes' masses may differ from these.", "The gap of these bands, 1.19 eV, is well under HSE06's, 3.09, but HSE06 can overstate the gaps of such compounds, so either may be the nearer.", "The remaining notes are on the crystal's structure and ground state.", "Without a U, the gap in r²SCAN of a compound with moments on an open d shell can be several times too narrow."]}, "run_times": {"this_property": ["r²SCAN single point with band energies, 5 runs (12 atoms, 280 k-points, spin-polarised): from 25 s (bands at 1 k-point) to 39 s (bands at 320 k-points) on 16 vCPUs (AMD EPYC), summing to 2.8 min.", "BoltzTraP2, band interpolation and Boltzmann transport (12 atoms, 7 bands, 306 irreducible k-points): 6 s on 4 vCPUs (AMD EPYC).", "Together these used 45 vCPU-minutes."]}}